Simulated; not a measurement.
{"formula": "Ti4CoGa3", "space_group": "P4/mmm", "property": "magnetic moments under pressure", "method": {"name": "r²SCAN, from cells of slightly less and more volume with the shape and atoms relaxed, at 0 K", "program": "dft", "known_error": "In our tests of r²SCAN on three strongly magnetic metals, the net moment's fall with pressure was within 12% of the measured one in two of them, but three times too small in YFe₂, and in 29 crystals whose d ln m/d ln V was 1 or more, another meta-GGA found no magnetic order in half, and typically differed by a factor of two in the rest."}, "notes": ["The remaining notes are on the crystal's structure and ground state.", "r²SCAN puts the magnetic metals Cr, Fe and Co too low in energy beside many of their compounds, so one that has been made can seem unstable, most of all where that element is among its competing phases.", "r²SCAN can give a metal moments that are too large, or that the real one lacks, and can choose the wrong order."], "caution": "The crystal's structure or ground state is in some doubt; see the notes after the results.", "values": {"log_moment_slope_with_log_volume": 3.63, "hydrostatic_bulk_modulus_GPa": 129}, "structure": {"cell": {"a": 2.827, "c": 14.941}, "sites": [["Ti", "2g", 0, 0, 0.1075], ["Ti", "2g", 0, 0, 0.3684], ["Co", "1c", 0.5, 0.5, 0], ["Ga", "1d", 0.5, 0.5, 0.5], ["Ga", "2h", 0.5, 0.5, 0.239]], "relaxed_in": "r²SCAN", "starting_structure": "a calculated one from the Alexandria database"}, "ground_state": {"method": "r²SCAN", "program": "dft", "energy_above_hull_meV_per_atom": 61, "magnetic_order": "antiferromagnetic", "kind_of_order_is_decided_in_this_method": false}, "notes_on_the_results": {"notes": ["With 2% less and more volume (steps of 0.02 in ln V), and the shape and atoms relaxed, in the same magnetic order, the pressure changes by +2.69 and −2.45 GPa, which is a bulk modulus of 129 GPa. Each 1% of volume changes a by 0.38% and c by 0.25%.", "The integral of the spin density's size, which is 0.26 μB per atom, changes by −6.71% when squeezed and by +7.80% when stretched, so d ln m/d ln V is 3.63.", "The remaining notes are on the crystal's structure and ground state.", "The magnetic order is undecided, since the lowest states are too close to rank with confidence."]}, "run_times": {"this_property": ["r²SCAN relaxation in a fixed cell, 7 runs (16 atoms, 392 k-points, spin-polarised): from 15 s (2 steps) to 78 s (4 steps) on 16 vCPUs, summing to 4.7 min."]}}